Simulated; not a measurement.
{"step": "CH3CNCH3* → CH3CNCH2* + H*", "face": "IrAl(110)", "about": "Part of a network of reactions for the thermal atomic layer deposition of IrAl on itself. The slab was cut from the crystal at rev-vdW-DF2's lattice (a = 3.006 Å), and is 6.5 Å thick, with its lowest 50% of atoms held and Al and Ir outermost. In rev-vdW-DF2 it had the lowest surface energy, by only 1 to 3%, of 8 endings of 5 low-index faces that aren't polar, each in its smallest cell, at chemical potentials midway between those of the film's equilibria with its two neighbouring solids. In rev-vdW-DF2's tests of this slab with Cl, CO and an adatom, a finer k-mesh than the energies' moved an energy of adsorption by up to 0.04 eV (2.2%), a wider cell (where the site was the same) by 0.02 eV (1.0%), and more held layers by 0.08 eV (4.1%), where the percentages are of those energies' mean size.", "method": "Plane-wave PAW DFT in our DFT code. rev-vdW-DF2 made the structures and vibrations, from starts that learned potentials proposed, and r²SCAN+rVV10, optB88-vdW and RPBE are single points on those structures. optB88-vdW is close kin to rev-vdW-DF2, so their agreement shows little, and RPBE has no dispersion, so it binds large fragments too weakly. A star marks what is adsorbed. Each fragment is alone in its cell on a clean face, where a film that grows is crowded and rough. Energies are electronic, with no zero-point energy unless they say so. The slab is Al32Ir32, with its lowest 32 atoms held, in a cell of 1.02 nm² by 22.5 Å, with a dipole correction. Its k-mesh is 2×2 shifted for structures and 3×3 for energies, which are extrapolated from a Gaussian smearing of 0.2 eV. Each energy had a search for lower electronic states. rev-vdW-DF2's also tested for a magnet, and the other methods have spin only where it found one. Wavenumbers are with the slab held still, so by the reduced mass the stretch of a bond to one of its atoms is too low, by up to about half where that atom is much the lighter. Reactants and products are each at their lowest found, and apart, from runs that aren't among those timed here. Atoms count as bonded within 1.22 times the sum of their covalent radii plus 0.1 Å, and hollows of different stacking aren't told apart.", "search": "The learned potential PET-MAD began 18 scans and 40 guesses with the bonds half made, and refined the lowest, which it also tried at 24 other places. Another learned potential climbed from 32 copies of the lowest tops. DFT tried 3 of the lowest paths, and a lower one may exist. Moves between sites and conformers are taken to be faster than the step. One calculator jumped between all these structures, which is the likely cause of any warning on its trajectory's energy.", "known_errors": ["Against 15 barriers of small molecules on Ru, Rh, Ir and NiAl, derived from measurements (three are those of functionals that match molecular beams, one of them RPBE), the mean absolute error was 0.41 eV (46% of the mean size) in rev-vdW-DF2, 0.50 (55%) in r²SCAN+rVV10, 0.35 (39%) in optB88-vdW and 0.16 (18%) in RPBE. On average rev-vdW-DF2 put the 7 from the gas 0.56 eV (77%) too low, the 5 splittings on the surface 0.29 eV (31%) too low and the 3 recombinations 0.28 eV (22%) too high. In rev-vdW-DF2, 29 differences between them of over 0.2 eV (0.87 on average) were 58% off, and 86% had the right sign. So rev-vdW-DF2 missed our pass mark (0.2 eV and 25%, with differences under 50% off and 85% right in sign). RPBE met it. Trends between faces are barely tested. No measured case had a halogen, a precursor or a large ligand, or was on Mo or a silicide.", "A random 162 steps were searched again on PET-MAD alone, about three times as hard and from another seed. In rev-vdW-DF2 its top was over 0.1 eV lower (about 14% of a typical barrier) in 24, and that much higher in 11. Only 10 of the lower ones were converged saddles that lead to the products, and those were at most 0.5 eV lower.", "As a test of the program alone, VASP made r²SCAN+rVV10 single points on the same structures for 1099 steps of smaller fragments without spin. Its barriers differed from our DFT code's by a mean 0.004 eV (0.6% of their mean size), and by at most 0.03."], "outcome": "The top is a saddle that was converged on DFT's forces, with a negative curvature along its mode. DFT relaxations from its two sides gave the structures before and after it. Those could stop at 0.05 eV/Å, so either may be a shelf and no true minimum.", "top_above_the_reactants_eV": {"rev-vdW-DF2": 1.16, "r²SCAN+rVV10": 1.25, "optB88-vdW": 1.14, "RPBE": 1.19, "range": "0.11 eV, 9% of their mean size (0.11 eV without RPBE)"}, "reaction_energy_eV": {"rev-vdW-DF2": 0.45, "r²SCAN+rVV10": 0.47, "optB88-vdW": 0.46, "RPBE": 0.6, "range": "0.15 eV, 30% of their mean size (0.02 eV without RPBE)", "signs": "agree"}, "rates": {"about": "By transition-state theory, at kT/h over the highest in free energy of the top and the two sides, with no tunnelling, diffusion or count of equivalent paths. Where two fragments meet, a constant is per site, and is to be multiplied by both coverages. The adsorbate's atoms vibrate harmonically on a rigid slab, with imaginary modes and those under 50 cm⁻¹ raised to that, which understates the entropy of what is loosely bound.", "°C": [200, 300, 400], "forward": {"rev-vdW-DF2_zero_point_change_to_the_top_eV": -0.17, "rev-vdW-DF2_prefactor_over_the_top_at_300_°C_per_s": "4.8e+12", "log10_rate_constant_per_s": {"rev-vdW-DF2": [2.1, 4.0, 5.4], "r²SCAN+rVV10": [1.1, 3.2, 4.6], "optB88-vdW": [2.3, 4.1, 5.5], "RPBE": [1.8, 3.7, 5.1], "range": [1.2, 0.9, 0.9], "range_without_RPBE": [1.2, 0.9, 0.9]}}, "backward": {"rev-vdW-DF2_zero_point_change_to_the_top_eV": -0.03, "rev-vdW-DF2_prefactor_over_the_top_at_300_°C_per_s": "8.2e+12", "log10_rate_constant_per_s": {"rev-vdW-DF2": [5.7, 7.0, 7.9], "r²SCAN+rVV10": [4.9, 6.3, 7.3], "optB88-vdW": [5.9, 7.2, 8.0], "RPBE": [6.9, 8.0, 8.8], "range": [2.0, 1.7, 1.5], "range_without_RPBE": [1.0, 0.9, 0.7]}}}, "in_rev-vdW-DF2": {"apart": {"CH3CNCH3*": "C to 1 Al and 1 Ir; N to 1 Al and 1 Ir", "CH3CNCH2*": "C to 1 Ir (×2); N to 1 Al", "H*": "H to 1 Ir"}, "along_the_path": {"before": {"eV_against_the_top_on_the_structures_mesh": -1.09, "parting_C7–H10_Å": 1.1, "bonded": "C to 1 Ir; N to 1 Al"}, "top": {"eV_against_the_top_on_the_structures_mesh": 0.0, "parting_C7–H10_Å": 1.78, "bonded": "C to 1 Ir; N to 1 Al; H to 1 Ir"}, "after": {"eV_against_the_top_on_the_structures_mesh": -0.37, "parting_C7–H10_Å": 3.16, "bonded": "C to 1 Ir; N to 1 Al; H to 1 Ir"}}, "at_the_top": {"bonds_to_the_slab_Å": {"C5–Ir(s)": [1.99], "N6–Al(s)": [1.98], "H10–Ir(s)": [1.69]}, "own_bonds_Å": {"C1–C5": 1.5, "C5–N6": 1.37, "N6–C7": 1.34}, "bader_charge_e": -0.52, "bader_charges_e": {"C1": 0.01, "C5": 0.27, "N6": -1.39, "C7": 0.48}, "work_function_eV": {"clean": 5.22, "with_it": 4.31}, "d_band_centre_of_the_bonded_atoms_when_clean_eV": -1.69, "largest_move_of_a_slab_atom_Å": 0.17, "wavenumbers_cm-1": "363i 99i 82 141 211 293 313 363 416 479 583 646 736 862 897 956 1083 1123 1195 1270 1329 1398 1423 1456 1518 2919 2976 3016 3028 3129", "structure_Å": "C1 0.00 0.00 2.94; H2 0.78 -0.29 3.66; H3 0.18 1.03 2.60; H4 -0.97 -0.01 3.47; C5 -0.11 -0.93 1.76; N6 0.27 -2.23 1.90; C7 1.24 -2.70 2.68; H8 1.38 -3.79 2.71; H9 1.70 -2.10 3.48; H10 2.52 -2.63 1.44; Ir(s) -0.68 -0.40 -0.08; Al(s) 0.17 -2.98 0.07; Ir(s) 2.88 -2.87 -0.19"}}, "doubts": ["Some of these results are doubtful; see the notes after them."], "notes_on_the_results": {"doubts": ["The top has a second imaginary mode, of 99i cm⁻¹, so a lower structure may lie near."]}, "run_times": ["a search for a fragment's poses with the learned potential PET-MAD (74 atoms): 688 s on 16 vCPUs (Intel Xeon).", "a search for a step's saddles with the learned potential PET-MAD (74 atoms): 372 s on 16 vCPUs (AMD EPYC).", "rev-vdW-DF2 search for a saddle and its ends in our DFT code, with the learned potential PET-MAD choosing the steps (74 atoms): 504 s on 16 vCPUs (AMD EPYC).", "rev-vdW-DF2 relaxation of a slab in our DFT code (64 atoms): 18 s on 16 vCPUs (AMD EPYC).", "rev-vdW-DF2 single point on a slab in our DFT code, with a search for lower electronic states, 3 runs (64 to 74 atoms): 18 to 265 s each on 16 vCPUs (AMD EPYC, Intel Xeon).", "r²SCAN+rVV10 single point on a slab in our DFT code, with a search for lower electronic states, 2 runs (64 to 74 atoms): 67 to 89 s each on 16 vCPUs (AMD EPYC).", "optB88-vdW single point on a slab in our DFT code, with a search for lower electronic states, 2 runs (64 to 74 atoms): 24 to 32 s each on 16 vCPUs (AMD EPYC).", "RPBE single point on a slab in our DFT code, with a search for lower electronic states, 2 runs (64 to 74 atoms): 18 to 25 s each on 16 vCPUs (AMD EPYC).", "searches for saddles and their ends with a learned potential, and not DFT (74 atoms): 6 s on one shared H100.", "rev-vdW-DF2 force constants of an adsorbate by finite differences in our DFT code, 2 runs (74 atoms): 295 to 356 s each on 16 vCPUs (AMD EPYC)."]}